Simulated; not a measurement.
{"formula": "MgHf(SO4)3", "space_group": "R3c", "property": "effective masses", "method": {"name": "r²SCAN without spin–orbit coupling or phonons, as the bare bands' conductivity masses, averaged over each edge's carriers at 300 K", "program": "The DFT code and BoltzTraP2 26.3.1"}, "notes": ["A carrier's mass is the harmonic mean over directions.", "The distance to the next band is the least at one k-point, among the states within 0.1 eV of the edge.", "A density-of-states mass gives the effective density of states at 300 K, and can lie under the conductivity mass where a band isn't parabolic.", "Coordinates of k are in the reciprocal axes of the conventional cell.", "The remaining notes are on the crystal's structure and ground state.", "The gap in r²SCAN is typically 20 to 30% too narrow, by our tests."], "caution": "Some of these results are doubtful; see the notes after them.", "values": {"electron_mass_mₑ": 4.8, "electron_masses_by_direction_mₑ": {"in the ab plane": 5.1, "along c": 4.2}, "electron_density_of_states_mass_mₑ": 9.2, "effective_density_of_conduction_states_at_300_K_per_cm3": 7e+20, "conduction_bottom_at": "zone-boundary point k = (0, 0.5, 1)", "distance_to_the_next_conduction_band_eV": 0.0, "hole_mass_mₑ": 8.4, "hole_masses_by_direction_mₑ": {"in the ab plane": 7.3, "along c": 12}, "hole_density_of_states_mass_mₑ": 5.5, "effective_density_of_valence_states_at_300_K_per_cm3": 3.2e+20, "valence_top_at": "Γ", "distance_to_the_next_valence_band_eV": 0.0}, "structure": {"cell": {"a": 8.717, "c": 22.46}, "sites": [["Mg", "6a", 0, 0, -0.0011], ["Hf", "6a", 0, 0, 0.2108], ["S", "18b", 0.0083, 0.2911, 0.1027], ["O", "18b", 0.0287, 0.206, 0.7625], ["O", "18b", 0.031, 0.2067, 0.0508], ["O", "18b", 0.1567, 0.4627, 0.8233], ["O", "18b", 0.1581, 0.4649, 0.1128]], "relaxed_in": "r²SCAN", "starting_structure": "a calculated one from the Materials Project"}, "ground_state": {"method": "r²SCAN", "program": "dft", "energy_above_hull_meV_per_atom": 0, "magnetic_order": "none"}, "notes_on_the_results": {"notes": ["The conduction band comes within 0.02 eV of its bottom at Γ too."], "on_the_method": {"known_error": "We have no test on bands as narrow as its electrons' and holes', whose masses depend strongly on the functional, and whose real carriers often hop as small polarons."}}, "run_times": {"this_property": ["r²SCAN single point with band energies, 5 runs (34 atoms, 25 k-points): from 14 s (bands at 19 k-points) to 3.0 min (bands at 320 k-points) on 16 vCPUs (AMD EPYC), summing to 8.6 min.", "BoltzTraP2, band interpolation and Boltzmann transport (34 atoms, 14 bands, 238 irreducible k-points): 5 s on 4 vCPUs (AMD EPYC).", "Together these used 2.3 vCPU-hours."]}}